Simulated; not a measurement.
{"formula": "NiZrBr6", "space_group": "P-31m", "property": "electric field gradients and quadrupole couplings", "method": {"name": "r²SCAN+U+rVV10 (U = 2.4 eV on Ni)", "program": "our DFT code", "known_error": "In our tests on 74 crystals, none a known magnet or with a U, 83 quadrupole couplings lay typically 10% from the measured ones, but small ones can be far off, and in four salts with nearly degenerate d orbitals Fe's Mössbauer splittings were mostly 1.6 to 3 times too large."}, "notes": ["The gradients are for atoms at rest. Vzz is the tensor's principal value of largest size. A coupling is the size of eQVzz/h, for the isotope's tabulated quadrupole moment Q (Stone, IAEA, INDC(NDS)-0833, 2021).", "The gradient at Ni is less sure than the known error says. In our repeats of gradients over 0.3 × 10²¹ V/m² that passed our other checks, our DFT code's and VASP's sizes differed by over a quarter at 17 of 48 sites of Ni and 12 of 44 of Ir, against 4% of all others.", "The gradients are those of the magnetic state, whose order, uneven filling of the orbitals or slight distortion can give a site a gradient or an asymmetry that the structure's symmetry forbids. Where it makes a site's atoms differ, the largest is given. An NQR line leaves out the hyperfine field of that order, which would split it.", "The remaining notes are on the crystal's structure and ground state.", "In our tests on five chlorides and bromides, the gap in r²SCAN with a U was up to 1.5 eV too narrow.", "r²SCAN+U+rVV10 can choose the wrong magnetic order, or give one to a crystal that really has none."], "values": {"sites": {"Ni": {"Vzz_1e21_V_per_m2": -0.52, "asymmetry": 0.0, "isotope": "61Ni", "quadrupole_coupling_size_MHz": 2.04, "highest_NQR_line_MHz": 1.02}, "Zr": {"Vzz_1e21_V_per_m2": -1.92, "asymmetry": 0.0, "isotope": "91Zr", "quadrupole_coupling_size_MHz": 8.15, "highest_NQR_line_MHz": 2.45}, "Br": {"Vzz_1e21_V_per_m2": -18.8, "asymmetry": 0.63, "Vzz_axis": "at right angles to c", "isotope": "79Br", "quadrupole_coupling_size_MHz": 140, "highest_NQR_line_MHz": 74.7}}}, "structure": {"cell": {"a": 6.578, "c": 6.271}, "sites": [["Ni", "1a", 0, 0, 0], ["Zr", "1b", 0, 0, 0.5], ["Br", "6k", 0.3148, 0, 0.2425]], "relaxed_in": "r²SCAN+U+rVV10 (U = 2.4 eV on Ni)", "starting_structure": "a calculated one from the Open Quantum Materials Database"}, "ground_state": {"method": "r²SCAN+U+rVV10", "program": "our DFT code", "energy_above_hull_meV_per_atom": 35, "magnetic_order": "antiferromagnetic"}, "notes_on_the_results": {"notes": ["By Löwdin's projections, Br's p orbital along the axis of Vzz holds 1.88 electrons, and the two across it 1.74 each on average. These counts move charge from anions to cations, so they compare only between sites with like neighbours, and to about 0.03 electron. In our tests an imbalance of under 0.2 electron followed the gradient poorly."]}, "run_times": {"this_property": ["Our DFT code, r²SCAN+U+rVV10 single point with electric field gradients (16 atoms, 96 k-points, spin-polarised): 29 s on 16 vCPUs (Intel Xeon).", "Our DFT code, r²SCAN+U+rVV10 single point (16 atoms, 96 k-points, spin-polarised): 19 s on 16 vCPUs (AMD EPYC).", "Together these used 13 vCPU-minutes."]}}